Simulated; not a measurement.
{"formula": "Sr2FeSnO6", "space_group": "Fm-3m", "property": "electric field gradients and quadrupole couplings", "method": {"name": "r²SCAN+U (U = 2.5 eV on Fe)", "program": "dft", "known_error": "In our tests on 74 crystals, none a known magnet or with a U, 83 quadrupole couplings lay typically 10% from the measured ones, but small ones can be far off, and in four salts with nearly degenerate d orbitals Fe's Mössbauer splittings were mostly 1.6 to 3 times too large."}, "notes": ["The gradients are for atoms at rest. Vzz is the tensor's principal value of largest size. A coupling is the size of eQVzz/h, for the isotope's tabulated quadrupole moment Q (Stone, IAEA, INDC(NDS)-0833, 2021).", "Spin–orbit coupling is left out, which can move the gradients at and beside Sn. In our tests it moved some heavy elements' by next to nothing, and Bi's in Bi₂Se₃ by over half.", "The gradients are those of the magnetic state, whose order, uneven filling of the orbitals or slight distortion can give a site a gradient or an asymmetry that the structure's symmetry forbids. Where it makes a site's atoms differ, the largest is given. An NQR line leaves out the hyperfine field of that order, which would split it.", "The remaining notes are on the crystal's structure and ground state.", "r²SCAN+U can choose the wrong magnetic order, or give one to a crystal that really has none."], "caution": "The crystal's structure or ground state is in some doubt; see the notes after the results.", "values": {"sites": {"Sr": {"Vzz_1e21_V_per_m2": 0.0}, "Fe": {"Vzz_1e21_V_per_m2": 0.0}, "Sn": {"Vzz_1e21_V_per_m2": 0.0}, "O": {"Vzz_1e21_V_per_m2": 11.4, "asymmetry": 0.0, "Vzz_axis": "along ⟨100⟩ (along its bonds to Fe and Sn)", "isotope": "17O", "quadrupole_coupling_size_MHz": 7.05, "highest_NQR_line_MHz": 2.11}}}, "structure": {"cell": {"a": 7.924}, "sites": [["Sr", "8c", 0.25, 0.25, 0.25], ["Fe", "4a", 0, 0, 0], ["Sn", "4b", 0.5, 0.5, 0.5], ["O", "24e", 0.2439, 0, 0]], "relaxed_in": "r²SCAN+U (U = 2.5 eV on Fe)", "starting_structure": "a calculated one from the Alexandria database"}, "ground_state": {"method": "r²SCAN+U", "program": "dft", "energy_above_hull_meV_per_atom": 61, "magnetic_order": "ferromagnetic"}, "notes_on_the_results": {"notes": ["Among the atoms of O, Vzz lies along 3 different directions.", "By Löwdin's projections, O's p orbital along the axis of Vzz holds 1.51 electrons, and the two across it 1.77 each on average. These counts move charge from anions to cations, so they compare only between sites with like neighbours, and to about 0.03 electron. In our tests such counts followed large changes of a gradient, but not always those of about 10%.", "The remaining notes are on the crystal's structure and ground state.", "Another structure of this formula, one from the Materials Project in space group Cmmm, lies 20 meV per atom below the crystal.", "The Fe ions lie on a symmetry axis and, by a rough count from the net moment, may have their d level partly filled, and no run started from a Jahn–Teller distortion that alternates from ion to ion. So r²SCAN+U could have missed a gap that needs such a distortion, or an order of the orbitals or charges.", "The electrons with a U may settle in several states, and this is the lowest that a search found in this cell.", "The crystal comes out as a metal with its U, which suits insulators: a U favours moments, and an order of charges or orbitals that would open a gap can be missed."]}, "run_times": {"this_property": ["r²SCAN+U single point with electric field gradients, 2 runs (10 atoms, spin-polarised): 15 s (12×12×12 k-mesh) and 20 s (15×15×15 k-mesh) on 16 vCPUs (AMD EPYC).", "r²SCAN+U single point (10 atoms, 9×9×9 k-mesh, spin-polarised): 26 s on 4 vCPUs (AMD EPYC).", "Together these used 11 vCPU-minutes."]}}